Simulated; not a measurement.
{"formula": "SrMn2C2", "space_group": "I4/mmm", "property": "relaxed structure and formation energy", "method": {"name": "r²SCAN", "program": "dft", "known_error": "On magnetic metals in our tests, it missed measured formation enthalpies by 0.08 eV per atom and volumes by 2% on average. Its competing phases and elements may have used any of our builds. Put on one zero, their energies agreed within 0.13 meV per atom in nine of ten, but about one magnetic run in fifty ended in another state."}, "notes": ["A learned potential took the relaxation's first steps, and DFT finished it. No distortion of lower symmetry was looked for, except any that an order of spins or orbitals brings, so the crystal may be unstable against one.", "The hull is built from a list of measured and predicted phases of these elements, in the same method. Most of those were relaxed by a learned potential and then loosely by DFT, which in a few left the potential's cell as it was.", "In our tests the cohesive energies of 22 transition metals missed by 0.4 eV per atom on average, and a compound carries its elements' errors in proportion.", "The states at the Fermi level are averaged over about 0.1 eV.", "Our list of phases has no other structure of this formula, so none was compared.", "r²SCAN can give a metal moments that are too large, or that the real one lacks, and can choose the wrong order."], "values": {"formation_energy_eV_per_atom": -0.078, "energy_above_hull_meV_per_atom": 46, "cohesive_energy_eV_per_atom": 4.77, "band_gap_eV": 0.0, "states_at_fermi_level_per_eV_per_atom": 0.26, "unenhanced_sommerfeld_coefficient_mJ_per_K2_per_mol_of_atoms": 0.61, "density_g_per_cm3": 5.47, "volume_Å3_per_atom": 13.44, "magnetic_order": "antiferromagnetic", "kind_of_order_is_decided_in_this_method": true, "net_moment_μB_per_formula_unit": 0.0, "dimensions_of_bonding": 3, "is_polar": false, "nearest_neighbours_Å": {"Mn–C": 1.99, "Sr–C": 3.05}, "neighbours": {"Sr": "8 C at 3.05 Å and 8 Mn at 3.28 Å [SrC₈ cube]", "Mn": "4 C at 1.99 Å, 4 Mn at 2.46 Å and 4 Sr at 3.28 Å [MnC₄ tetrahedron, angles 104 to 122°]", "C": "4 Mn at 1.99 Å and 4 Sr at 3.05 Å"}, "shortest_distances_of_other_pairs_Å": {"Sr–Sr": 3.47}, "lowest_mixture_of_other_formulas": [{"formula": "Mn4C", "space_group": "Pm-3m", "share_of_atoms": 0.5, "formation_energy_eV_per_atom": -0.076, "structure_is_from": "our own calculations"}, {"formula": "Sr2C3", "space_group": "C2/m", "share_of_atoms": 0.5, "formation_energy_eV_per_atom": -0.172, "structure_is_from": "our own calculations"}], "energy_above_that_mixture_meV_per_atom": 46}, "structure": {"cell": {"a": 3.473, "c": 11.144}, "sites": [["Sr", "2a", 0, 0, 0], ["Mn", "4d", 0, 0.5, 0.25], ["C", "4e", 0, 0, 0.337]], "relaxed_in": "r²SCAN", "before_relaxation": {"source": "a calculated one from the Alexandria database", "space_group": "I4/mmm", "cell": {"a": 3.595, "c": 10.58}, "sites": [["Sr", "2a", 0, 0, 0], ["Mn", "4d", 0, 0.5, 0.25], ["C", "4e", 0, 0, 0.3192]]}}, "notes_on_the_results": {"notes": ["Through its 8 C, Sr shares faces with 4 Sr, edges with 4 Sr and 8 Mn, and corners with 16 Mn. Through its 4 C, Mn shares edges with 4 Sr and 4 Mn, and corners with 8 Sr and 4 Mn (Mn–C–Mn 122°).", "The formation energy is relative to fcc Sr (ferromagnetic in r²SCAN, unlike the real metal; the moments lower that metal by about 8 meV per Sr atom), antiferromagnetic δ-Mn (lower in r²SCAN than its usual form) and graphite.", "The relaxed crystal is itself among the listed phases, one from Alexandria.", "Its electrons could fill whole bands, but these overlap the next by at least 1.44 eV."]}, "run_times": {"relaxation_and_ground_state": ["The learned potential PET-OMat, first guess at the structure, which DFT may not use (5 atoms): 9 s on 4 vCPUs (AMD EPYC).", "r²SCAN single point, 16 runs: from 6 s (5 atoms, 800 k-points, light settings) to 18 s (5 atoms, 1,200 k-points, spin-polarised) on 4 vCPUs (AMD EPYC), summing to 3.2 min.", "r²SCAN single point, 6 runs (spin-polarised, light settings): from 8 s (20 atoms, 196 k-points) to 15 s (20 atoms, 256 k-points) on 16 vCPUs (AMD EPYC), summing to 64 s.", "r²SCAN relaxation, 3 runs (5 atoms, 576 k-points, spin-polarised): from 17 s (2 steps) to 25 s (7 steps) on 4 vCPUs (AMD EPYC), summing to 62 s.", "r²SCAN relaxation (10 atoms, 600 k-points, spin-polarised, 5 steps): 12 s on 16 vCPUs (AMD EPYC).", "r²SCAN single point with band energies (10 atoms, 600 k-points, bands at 175 k-points, spin-polarised): 14 s on 16 vCPUs (AMD EPYC).", "Together these used 42 vCPU-minutes."]}}